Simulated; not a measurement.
{"material": "amorphous Zn₆₀Sn₄₀ oxide", "family": "amorphous oxide semiconductors", "design": {"base": "Zn", "second": "Sn", "second_percent": 40, "third": null, "third_percent": 0, "fourth": null, "fourth_percent": 0}, "nominal_atomic_percent": {"O": 58.33, "Sn": 16.67, "Zn": 25.0}, "method": "One cell of this glass, which learned potentials quenched from the melt and DFT then relaxed. One cell's values scatter about the glass's. Springs kept the hot anions from pairing. So fast a quench leaves more disorder than a real glass has, and the composition may really crystallise or unmix. VASP then calculated the cells in r²SCAN+rVV10 at one k-point, without spin. A cell counts as relaxed if no force is over 0.15 eV/Å. A learned potential proposes how the ions follow a strain or a field, and directions in which it slides are pinned. That can leave one cell's modulus a fifth too high. The moduli are Voigt's averages, an upper bound. Neighbours are counted within 1.32 times the cation's usual distance to its three nearest anions, and their means are over the cations. The mean bond length averages each kind of bond's median. The formation energy is from the elements' crystals and molecules, whose runs had their own cutoff and k-meshes, with no correction. The electrons' responses are plain r²SCAN's. The spectrum is of independent electrons on a finer mesh, with the empty bands raised by HSE06's shift. Tauc's line is fitted where α is 30,000 to 200,000 per cm, and no gap is given where it ends well below the cells' lowest transitions. The index is at 633 nm, from ε∞ in a finite field, with that spectrum's dispersion.", "check_against_measurements": {"summary": "Against measurements on dense films and bulk glasses of oxides and oxynitrides, this method's mean error, and its root-mean-square error in a change, were: density 1% low and 5% (45 cases); Young's modulus 18% low and 21% (29 cases); index 1% high and 3% (34 cases); dielectric constant κ 3% low and 37% (76 cases); Tauc gap 13% low and 23% (31 cases, and 1 with no value). Over amorphous materials of all sorts, they were 1% high and 2% for 50 bond lengths, and 1% high and 13% for 53 coordination numbers. No formation energy or thermal conductivity was compared.", "properties": {"density": {"bar": "met", "least_change_taken_as_resolved": "12%"}, "Young's modulus": {"bar": "missed, with an error in a change of 21% (23% among films), against a bar of 11% and 64% for predicting no change", "least_change_taken_as_resolved": "26%"}, "refractive index": {"bar": "missed, with an error in a change of 4.1% among films, against a bar of 3.5% and 19% for predicting no change", "least_change_taken_as_resolved": "7%"}, "dielectric constant κ": {"bar": "missed, with an error in a change of 37% (45% among films), against a bar of 15% and 90% for predicting no change", "least_change_taken_as_resolved": "57%"}, "mean bond length": {"bar": "missed, with an error in a change of 2.7% among films, against a bar of 2% and 22% for predicting no change", "least_change_taken_as_resolved": "4%"}, "mean coordination number": {"bar": "missed, with an error in a change of 13% (15% among films), against a bar of 10% and 69% for predicting no change", "least_change_taken_as_resolved": "17%"}}}, "atoms_in_the_cell": {"O": 60, "Sn": 17, "Zn": 26}, "density_g_per_cm3": 6.176, "youngs_modulus_gpa": 107.333, "mean_coordination": 5.093, "mean_bond_length_angstrom": 2.037, "formation_energy_ev_per_atom": -1.669, "bulk_modulus_gpa": 100.85, "shear_modulus_gpa": 40.576, "failures": [], "structure_from_the_learned_potential": {"cubic_cell_side_angstrom": 10.82, "positions_angstrom": {"O": [[1.27, 0.38, 8.663], [6.592, 7.071, 7.734], [10.484, 7.954, 4.536], [6.838, 10.596, 7.42], [8.939, 2.162, 7.351], [0.553, 3.102, 8.114], [7.292, 6.794, 0.155], [6.803, 4.071, 7.558], [2.558, 8.623, 9.051], [6.574, 3.168, 3.466], [0.789, 10.8, 1.187], [1.541, 6.206, 6.433], [1.638, 9.312, 6.186], [5.634, 7.479, 3.833], [7.207, 3.482, 0.464], [10.246, 4.073, 0.695], [9.213, 10.639, 4.038], [0.978, 5.957, 9.625], [4.96, 5.657, 1.771], [2.899, 4.072, 7.64], [9.246, 3.19, 4.375], [7.477, 5.858, 5.543], [2.66, 8.231, 3.363], [9.925, 4.949, 6.683], [3.434, 10.574, 1.341], [9.686, 1.49, 9.996], [4.219, 2.519, 2.009], [4.581, 5.616, 6.264], [6.413, 0.033, 3.615], [9.781, 6.783, 0.727], [4.768, 5.638, 9.557], [1.257, 10.628, 3.844], [6.5, 1.647, 5.713], [6.97, 1.339, 9.482], [8.994, 1.885, 2.118], [8.632, 10.395, 0.895], [3.543, 3.144, 4.777], [8.03, 5.448, 2.478], [3.796, 0.474, 4.197], [1.984, 7.398, 0.814], [5.996, 0.852, 0.806], [2.953, 1.078, 6.718], [2.77, 5.516, 3.79], [10.22, 8.966, 9.901], [9.265, 7.32, 7.539], [4.248, 10.671, 9.125], [8.127, 8.181, 2.323], [2.908, 2.197, 10.261], [4.462, 9.128, 6.238], [9.704, 9.982, 6.984], [0.284, 1.175, 5.842], [2.476, 4.725, 0.889], [0.188, 5.64, 2.827], [8.841, 4.864, 9.299], [4.92, 2.495, 8.319], [7.261, 8.754, 5.592], [4.741, 7.976, 0.137], [1.195, 3.488, 5.3], [1.443, 2.445, 2.776], [7.422, 8.951, 9.457]], "Sn": [[8.418, 5.114, 0.463], [3.656, 6.276, 0.298], [8.18, 5.585, 7.498], [10.743, 9.983, 5.231], [7.984, 1.481, 0.405], [0.709, 5.718, 0.817], [4.87, 4.481, 7.991], [2.057, 1.597, 4.69], [5.907, 7.207, 5.772], [2.873, 9.98, 7.637], [8.083, 8.952, 7.47], [10.249, 3.046, 6.097], [6.945, 1.953, 7.608], [8.65, 8.482, 0.277], [2.369, 2.149, 8.351], [4.874, 0.634, 2.456], [2.718, 4.803, 5.649]], "Zn": [[9.439, 6.841, 2.937], [0.955, 5.098, 7.982], [2.143, 1.491, 1.108], [7.717, 9.392, 3.716], [4.807, 1.671, 10.205], [10.393, 3.277, 2.652], [5.77, 3.757, 1.785], [1.278, 6.929, 3.81], [10.053, 3.322, 9.559], [0.058, 10.737, 10.259], [10.576, 6.89, 6.16], [6.12, 10.355, 9.259], [10.032, 0.189, 2.287], [7.774, 4.532, 4.185], [5.839, 10.504, 5.636], [1.917, 9.544, 2.166], [5.294, 2.7, 4.762], [6.005, 7.332, 9.605], [4.009, 6.835, 3.168], [0.898, 7.872, 9.564], [3.567, 9.442, 10.552], [3.107, 9.432, 4.788], [6.588, 6.852, 2.148], [2.871, 3.859, 2.633], [10.237, 0.765, 7.938], [7.919, 1.612, 3.855]]}}, "structure_relaxed_by_dft": {"cubic_cell_side_angstrom": 10.794, "positions_angstrom": {"O": [[1.277, 0.338, 8.638], [6.564, 7.082, 7.717], [10.441, 7.93, 4.507], [6.767, 10.576, 7.402], [8.91, 2.179, 7.335], [0.561, 3.082, 8.082], [7.28, 6.78, 0.13], [6.773, 4.068, 7.541], [2.584, 8.533, 9.019], [6.549, 3.167, 3.444], [0.785, 10.704, 1.199], [1.544, 6.208, 6.387], [1.618, 9.242, 6.183], [5.618, 7.494, 3.812], [7.194, 3.472, 0.46], [10.232, 4.075, 0.676], [9.204, 10.623, 4.037], [1.003, 5.94, 9.607], [4.964, 5.658, 1.749], [2.89, 4.048, 7.609], [9.216, 3.197, 4.373], [7.436, 5.866, 5.528], [2.651, 8.162, 3.374], [9.902, 4.951, 6.669], [3.425, 10.522, 1.36], [9.699, 1.476, 9.97], [4.223, 2.505, 1.946], [4.563, 5.618, 6.249], [6.417, 0.039, 3.593], [9.772, 6.787, 0.736], [4.733, 5.64, 9.525], [1.303, 10.568, 3.857], [6.523, 1.66, 5.685], [7.004, 1.338, 9.45], [8.993, 1.897, 2.109], [8.617, 10.372, 0.9], [3.535, 3.121, 4.77], [8.019, 5.441, 2.467], [3.829, 0.477, 4.197], [1.961, 7.432, 0.817], [5.981, 0.817, 0.773], [2.948, 1.045, 6.689], [2.77, 5.47, 3.768], [10.169, 8.942, 9.835], [9.231, 7.32, 7.534], [4.205, 10.658, 9.087], [8.101, 8.174, 2.309], [2.844, 2.192, 10.252], [4.453, 9.048, 6.202], [9.661, 9.983, 6.971], [0.292, 1.172, 5.83], [2.483, 4.75, 0.895], [0.181, 5.587, 2.832], [8.817, 4.853, 9.269], [4.899, 2.492, 8.344], [7.247, 8.745, 5.579], [4.742, 7.978, 0.145], [1.191, 3.483, 5.273], [1.445, 2.418, 2.771], [7.392, 8.965, 9.451]], "Sn": [[8.4, 5.106, 0.457], [3.645, 6.295, 0.293], [8.151, 5.584, 7.475], [10.721, 9.963, 5.231], [7.982, 1.478, 0.402], [0.709, 5.719, 0.824], [4.847, 4.478, 7.969], [2.062, 1.581, 4.683], [5.857, 7.228, 5.762], [2.861, 9.914, 7.615], [8.043, 8.953, 7.466], [10.229, 3.043, 6.087], [6.924, 1.949, 7.59], [8.625, 8.465, 0.27], [2.37, 2.112, 8.326], [4.875, 0.627, 2.44], [2.716, 4.783, 5.63]], "Zn": [[9.418, 6.838, 2.958], [0.96, 5.093, 7.959], [2.117, 1.436, 1.124], [7.713, 9.366, 3.722], [4.762, 1.721, 10.244], [10.376, 3.331, 2.671], [5.758, 3.781, 1.775], [1.272, 6.867, 3.858], [10.058, 3.319, 9.542], [0.085, 10.688, 10.233], [10.544, 6.897, 6.166], [6.08, 10.37, 9.274], [10.013, 0.19, 2.286], [7.741, 4.532, 4.18], [5.815, 10.49, 5.597], [1.915, 9.408, 2.108], [5.285, 2.681, 4.748], [5.982, 7.336, 9.572], [4.011, 6.786, 3.17], [0.884, 7.86, 9.533], [3.549, 9.438, 10.518], [3.077, 9.414, 4.752], [6.573, 6.859, 2.142], [2.877, 3.827, 2.612], [10.197, 0.779, 7.945], [7.909, 1.616, 3.851]]}}, "run_times": ["melt and quench on the learned potential PET-MAD-S 1.6 (with VASP's single points, to correct its pressure), 6 runs (101 to 103 atoms): 2,135 to 4,662 s each on 16 vCPUs (AMD EPYC, Intel Xeon).", "r²SCAN+rVV10 relaxation in VASP, 6 runs (101 to 103 atoms): 656 to 1,778 s each on 16 vCPUs (AMD EPYC, Intel Xeon).", "r²SCAN response to a field in VASP, 4 runs (101 to 103 atoms): 1,670 to 4,179 s each on 16 vCPUs (AMD EPYC, Intel Xeon).", "r²SCAN+rVV10 force constants in VASP, 4 runs (101 to 103 atoms): 1,428 to 2,109 s each on 16 vCPUs (AMD EPYC, Intel Xeon).", "r²SCAN+rVV10 elastic constants in VASP, 6 runs (101 to 103 atoms): 2,288 to 6,861 s each on 16 vCPUs (AMD EPYC, Intel Xeon).", "HSE06 levels in VASP, 4 runs (101 to 103 atoms): 302 to 481 s each on 16 vCPUs (AMD EPYC, Intel Xeon).", "r²SCAN optical spectrum in VASP, 4 runs (101 to 103 atoms): 1,475 to 1,653 s each on 16 vCPUs (AMD EPYC, Intel Xeon)."]}